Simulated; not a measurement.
{"formula": "K2NiCl2F2", "space_group": "C2/m", "property": "relaxed structure and formation energy", "method": {"name": "r²SCAN+U (U = 2.4 eV on Ni)", "program": "dft", "known_error": "On oxides and halides with a U in our tests, it missed measured formation enthalpies by 0.03 eV per atom and volumes by 1% on average. Its competing phases and elements may have used any of our builds. Put on one zero, their energies agreed within 0.13 meV per atom in nine of ten, but about one magnetic run in fifty ended in another state."}, "notes": ["A learned potential took the relaxation's first steps, and DFT finished it. No distortion of lower symmetry was looked for, except any that an order of spins or orbitals brings, so the crystal may be unstable against one.", "The hull is built from a list of measured and predicted phases of these elements, in the same method. Most of those were relaxed by a learned potential and then loosely by DFT, which in a few left the potential's cell as it was.", "The energies of the metals with a U, and of O₂, F₂ and Cl₂, each have a shift that is fitted to measured formation enthalpies.", "In our tests on fluorides of Cr and Co, the method favoured the metal's higher valence by about 0.2 eV per metal atom, which bears on the energy above the hull.", "The formation energy is relative to bcc K, Ni's fitted energy, Cl₂'s fitted energy and F₂'s fitted energy.", "Our list of phases has no other structure of this formula, so none was compared.", "In our tests on five chlorides and bromides, the gap in r²SCAN with a U was up to 1.5 eV too narrow. We have tested no fluoride, whose gap may be several eV too narrow.", "r²SCAN+U can choose the wrong magnetic order, or give one to a crystal that really has none."], "caution": "Some of these results are doubtful; see the notes after them.", "values": {"formation_energy_eV_per_atom": -2.217, "energy_above_hull_meV_per_atom": 57, "band_gap_eV": 3.78, "gap_is_direct": false, "least_direct_gap_eV": 4.28, "density_g_per_cm3": 2.88, "volume_Å3_per_atom": 20.22, "magnetic_order": "ferromagnetic", "kind_of_order_is_decided_in_this_method": false, "net_moment_μB_per_formula_unit": 2.0, "dimensions_of_bonding": 3, "is_polar": false, "nearest_neighbours_Å": {"Ni–F": 1.92, "K–F": 2.52, "Ni–Cl": 2.53}, "neighbours": {"K": "3 F (2 at 2.52 and 1 at 2.59 Å) and 5 Cl (2 at 3.26, 1 at 3.40 and 2 at 3.42 Å)", "Ni": "2 F at 1.92 Å (180° apart) and 4 Cl at 2.53 Å [NiF₂Cl₄ octahedron, angles 85 to 95°]", "Cl": "2 Ni at 2.53 Å (95° apart) and 5 K (2 at 3.26, 1 at 3.40 and 2 at 3.42 Å)", "F": "1 Ni at 1.92 Å and 3 K (2 at 2.52 and 1 at 2.59 Å)"}, "shortest_distances_of_other_pairs_Å": {"K–Ni": 3.7, "K–K": 3.74, "Ni–Ni": 3.74}, "lowest_mixture_of_other_formulas": [{"formula": "KNiF3", "space_group": "Pm-3m", "share_of_atoms": 0.476, "formation_energy_eV_per_atom": -2.675, "structure_is_from": "the Materials Project"}, {"formula": "KCl", "space_group": "Fm-3m", "share_of_atoms": 0.286, "formation_energy_eV_per_atom": -2.226, "structure_is_from": "the Materials Project"}, {"formula": "KNiCl3", "space_group": "P6_3cm", "share_of_atoms": 0.238, "formation_energy_eV_per_atom": -1.529, "structure_is_from": "the Materials Project"}], "energy_above_that_mixture_meV_per_atom": 57}, "structure": {"cell": {"a": 12.541, "b": 3.737, "c": 7.002, "beta": 120.38}, "sites": [["K", "4i", 0.1806, 0, 0.7155], ["Ni", "2a", 0, 0, 0], ["Cl", "4i", 0.455, 0, 0.7263], ["F", "4i", 0.17, 0, 0.075]], "relaxed_in": "r²SCAN+U (U = 2.4 eV on Ni)", "before_relaxation": {"source": "a calculated one from the Alexandria database", "space_group": "C2/m", "cell": {"a": 12.812, "b": 3.793, "c": 7.05, "beta": 120.53}, "sites": [["K", "4i", 0.1828, 0, 0.7168], ["Ni", "2a", 0, 0, 0], ["Cl", "4i", 0.4556, 0, 0.7255], ["F", "4i", 0.1687, 0, 0.0762]]}}, "notes_on_the_results": {"notes": ["Another state ties with parallel spins, which are shown by convention.", "Through its 4 Cl and 2 F, Ni shares edges with 2 Ni. That count leaves out K.", "The magnetic order is undecided, since the lowest states are too close to rank with confidence.", "The gap depends on the order: in r²SCAN+U and on the same k-points, another state, with opposed spins and no net moment, has a gap that is 0.07 eV wider.", "Occupations of the d shells' natural orbitals, out of 1 for each spin, with U = 2.4 eV on Ni: Ni, majority 1.00 × 4, 0.99 and minority 1.00 × 3, 0.15, 0.11.", "The band gap runs from the top of the valence bands at a point near k = (1.01, 0.17, −0.48) in the majority spin to the bottom of the conduction bands at a point near k = (0.18, 0.23, −0.5) in the other. The least direct gap within one spin lies at a point near k = (0.31, 0.22, −0.52). Here k is in the reciprocal axes of the conventional cell."]}, "run_times": {"relaxation_and_ground_state": ["The learned potential PET-OMat, first guess at the structure, which DFT may not use (7 atoms): 10 s on 4 vCPUs (AMD EPYC).", "r²SCAN+U single point, 16 runs: from 6 s (7 atoms, 72 k-points, light settings) to 27 s (7 atoms, 288 k-points, spin-polarised) on 4 vCPUs (Intel Xeon), summing to 4.1 min.", "r²SCAN+U single point, 5 runs (spin-polarised): from 7 s (14 atoms, 40 k-points, light settings) to 38 s (28 atoms, 36 k-points, light settings) on 16 vCPUs (Intel Xeon), summing to 1.8 min.", "r²SCAN+U relaxation (7 atoms, 72 k-points, spin-polarised, 6 steps): 10 s on 16 vCPUs (Intel Xeon).", "r²SCAN+U single point with band energies, 3 runs (7 atoms, 300 k-points, spin-polarised): from 12 s (bands at 17 k-points) to 38 s (bands at 134 k-points) on 16 vCPUs (Intel Xeon), summing to 68 s.", "Together these used 66 vCPU-minutes."]}}